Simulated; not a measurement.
{"formula": "Sc2Pd2In", "space_group": "P4/mbm", "property": "optical response and colour of a metal", "method": {"name": "r²SCAN", "program": "dft", "known_error": "In our tests on 21 metals, its reflectance near 633 nm missed the measured one by 4 percentage points in the median, but by 19 to 28 in copper, TiN and AuAl₂, and in an earlier test by 38 in VN."}, "notes": ["The spectrum is that of independent particles, without local fields or spin–orbit coupling. The free electrons' damping isn't calculated, but taken as 0.1 eV. The transitions between bands are smeared by 0.1 eV, and their lifetimes, which would smooth peaks and dips, are left out.", "A reflectance is a flat surface's at normal incidence, and the colour is that of its mirror reflection in daylight. They and ε are means over polarisations. The film is free-standing and has that mean ε, and the sunlight is AM1.5G. The sphere is far smaller than the wavelength, and a value for a range is a mean over photon energy.", "The lowest plasmon is taken as the first energy at which ε₁ rises through zero with an ε₂ under 2, or under 5 if that zero is sharp. The strongest peak of energy loss can lie far higher. Over 8 eV ε₁ often grazes zero, so the plasmon can be many eV wide, and another zero could have counted. Its energy hasn't been tested against measurement."], "values": {"unscreened_plasma_energy_of_free_electrons_eV": 3.52, "least_unscreened_plasma_energy_over_polarisations_eV": 2.79, "polarisation_of_plasmon_and_onset": "along c", "lowest_plasmon_eV": 11.84, "interband_onset_eV": null, "reflectance_percent": {"450 nm": 50, "550 nm": 52, "633 nm": 57, "650 nm": 59}, "permittivity_at_633_nm": {"ε1": -3.6, "ε2": 15}, "interband_ε2": {"0.5 eV": 107, "0.75 eV": 56, "1 eV": 36, "1.25 eV": 29, "1.5 eV": 24, "2 eV": 15, "3 eV": 11, "5 eV": 9.3}, "plasmonic_quality_−ε1/ε2_at_633_nm": 0.23, "colour_CIELAB": {"L*": 78, "a*": 0, "b*": 4, "C*": 4}, "sunlight_absorbed_by_an_opaque_piece_percent": 39, "daylight_through_a_10_nm_film_percent": 28, "width_of_hyperbolic_range_eV": 0.0, "absorption_of_a_small_sphere_in_water_um2_per_um3": {"400 to 700 nm": 19, "700 to 1350 nm": 5.2}, "mean_interband_ε2_from_800_to_2500_nm": 45}, "structure": {"cell": {"a": 7.518, "c": 3.359}, "sites": [["Sc", "4g", 0.17, 0.67, 0], ["Pd", "4h", 0.3704, 0.8704, 0.5], ["In", "2b", 0, 0, 0.5]], "relaxed_in": "r²SCAN", "starting_structure": "a calculated one from the Alexandria database"}, "ground_state": {"method": "r²SCAN", "program": "dft", "energy_above_hull_meV_per_atom": 0, "magnetic_order": "none"}, "notes_on_the_results": {"notes": ["The free electrons' plasma energy is 3.52 eV (2.8 across c and 4.7 along c). The plasmon is given for light polarised along c, where the crystal conducts best. That polarisation's ε₁ first rises through zero at 3.24 eV, but with an ε₂ of 10 that is too damped to count as a plasmon. The lowest zero that is sharp, or has little loss, is the plasmon at 11.84 eV.", "For light polarised along c, the ε₂ of the transitions between bands is already over 1 at 0.3 eV, the lowest energy that is looked at, so no onset is given. A clear window, in which it stays under 1 just above the plasmon, is looked for only where the plasmon lies under 5 eV.", "At 633 nm, by axis, ε is −1.1 + 18i across c and −8.4 + 9.9i along c. Depending on the polarisation, it reflects 53% across c and 64% along c, a contrast of 11 points.", "The absorption of a small sphere of it in water has no strong, clear peak between 0.5 and 5 eV, but rises to 61 μm² per μm³ by 5 eV. The sphere's plasmon needs ε₁ near −3.5 and a small ε₂.", "From 3.60 eV to 4.67 eV, ε₁ is negative for one polarisation and positive for another, and that is the widest of several such stretches. But to count as hyperbolic it has to be larger in size than ε₂ in both, and no such range is 0.05 eV wide. Within that stretch it comes nearest at 4.16 eV, where ε is 2.0 + 9.1i across c and −4.2 + 10i along c."]}, "run_times": {"this_property": ["r²SCAN single point with independent-particle optics (10 atoms, 288 k-points, 144-point k-mesh for the optics, 170 bands, k·p interpolation between the k-points): 53 s on 4 vCPUs (AMD EPYC)."]}}